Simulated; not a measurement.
{"subject": "a clean grain boundary", "material": "Ta (bcc)", "boundary": "Σ29 (423)[11-2] symmetric tilt boundary", "method": "Plane-wave PAW DFT in our DFT code, at 0 K, without vibrations or spin–orbit coupling. The cell is a periodic bicrystal of 82 atoms, with two equivalent boundaries about 13 Å apart. r²SCAN relaxed its atoms (to 0.01 eV/Å, from a shaken start in place of the program's test for saddles) and its third vector, with the other two held at r²SCAN's bulk lattice. The boundary's energy is the bicrystal's excess over the perfect crystal, on the same k-points in the plane. The work of separation is the energy to part one boundary into two faces in the same repeat, so it has no plastic work and no larger reconstruction. The faces are as the cut leaves them, and may keep part of the boundary. r²SCAN relaxed the faces on a coarser mesh, and their energy is on the bicrystal's. The values in PBEsol and RPBE are single points on r²SCAN's structures, scaled evenly to each method's own bulk volume. The bicrystal's mesh has 54 k-points, a Gaussian smearing of 0.15 eV is extrapolated to none, and the smooth cutoff's middle is 450 eV in r²SCAN, 450 eV in PBEsol and 450 eV in RPBE. The search for lower electronic states was on for these energies.", "search": "Potentials only proposed the structures. 1,197 trials, many with annealing, varied the grains' slide and the boundary's number of atoms, in repeats of up to 2 coincidence cells. Most ran on the learned potential NEP89, and the learned potential PET-MAD ranked the best. The first two searches, which were independent, ended on the same energy. r²SCAN relaxed 5 candidates, and this is the lowest that ended soundly, or the simplest within 0.003 J/m² plus 0.7% of it. The cut is the weakest that the potential found among 70 flat and wavy ones, with the two weakest compared in r²SCAN.", "lab_check": "This sort missed its lab check, of clean boundaries in metals. The median of three of our higher-energy boundaries stood for a polycrystal. The energies were measured hot, and ours are at 0 K. Works of separation are unchecked.", "our_tests": "These are of samples from all our crystals. Of 62 boundaries searched again, about three times as long and from other seeds, 4 fell by 3 to 5% in energy and no other by over 1%. In 30, grains 1.7 times as thick changed the energy by 1.3% on average (at most 6.5%), and the excess volume by 0.03 Å (10% of its mean). Relaxing 13 again, with no symmetry and the program's own tolerances and test for saddles, left 12 within 0.5%, while one grain of the other transformed. On six, VASP's r²SCAN was within 3% of our DFT code's in the work of separation, and in the energy within 4%, or 0.003 J/m² for a twin of 0.02.", "geometry": {"relation": "The upper grain is the lower one turned by 180° about the boundary's normal.", "disorientation_deg": 46.4, "lower_grain's_directions": {"x": "[11-2]", "y": "[-7 11 2]"}, "r²SCAN_lattice_constants_A": [3.305, 3.305, 3.305], "in_series": ["symmetric tilt about [11-2], at 149.6° (the tilt angle, which is 0° on (1-10))"]}, "boundary_energy_J_m2": {"r²SCAN": 1.345, "PBEsol": 1.372, "RPBE": 1.251}, "work_of_separation_J_m2": {"r²SCAN": 4.45, "PBEsol": 4.53, "RPBE": 3.8}, "agreement": "The methods agree on the sign of the boundary's energy, and span 9% of r²SCAN's value. The methods agree on the sign of the work of separation, and span 16% of r²SCAN's value.", "r²SCAN_plain_faces": {"about": "r²SCAN relaxed the perfect crystal's slab, 14 Å thick or more and in its smallest repeat, at the flat cut on this plane that the potential found weakest. Where the grains' planes differ, it's the mean of their two slabs. The work to those faces is the work of that cleaving less the boundary's energy.", "work_of_cleaving_the_perfect_crystal_J_m2": 5.81, "work_of_separation_to_those_faces_J_m2": 4.47}, "r²SCAN_form": {"about": "A bond joins atoms within 3.99 Å. An atom is disturbed if its nearest shells, of twelve or more atoms, lie, as a root mean square, over a tenth of the shortest bond from their places in either grain. A hole's radius is the distance from its middle to the nearest nucleus. Counts are for one boundary.", "excess_volume_A3_per_A2": 0.11, "repeat_in_coincidence_cells": 1, "repeat's_area_A2": 58.8, "the_boundary's_plane_is": "no mirror or glide plane", "disturbed_atoms_per_nm2": 30.6, "net_bonds_missing_per_nm2": 5.1, "bonds_cut_in_separation_per_nm2": 56.1, "shortest_distances_A": {"bicrystal": {"Ta–Ta": 2.51}, "bulk": {"Ta–Ta": 2.86}}, "roomiest_hole's_radius_A": {"bicrystal": 2.14, "bulk": 1.85}}, "r²SCAN_sites": {"about": "The 12 most disturbed of the boundary's unlike sites, and then the bulk's.", "columns": ["element", "height_over_the_boundary_A", "in_each_repeat", "bonds", "shortest_bond_A", "mean_bond_A", "voronoi_volume_A3", "bader_charge_e"], "rows": [["Ta", -0.05, 1, 11, 2.51, 2.87, 16.7, -0.47], ["Ta", -0.02, 1, 13, 2.73, 3.0, 18.0, 0.01], ["Ta", -0.3, 1, 16, 2.79, 3.29, 21.3, 0.18], ["Ta", -0.12, 1, 15, 2.78, 3.18, 19.2, 0.02], ["Ta", -0.1, 1, 14, 2.78, 3.07, 18.5, 0.1], ["Ta", -1.37, 1, 12, 2.59, 2.94, 17.3, -0.23], ["Ta", 1.21, 1, 13, 2.59, 3.03, 17.7, -0.17], ["Ta", -1.55, 1, 14, 2.81, 3.09, 18.5, 0.02], ["Ta", -1.75, 1, 14, 2.84, 3.12, 19.5, 0.12], ["Ta", -1.48, 1, 14, 2.79, 3.06, 18.0, 0.06], ["Ta", 2.34, 1, 14, 2.58, 3.1, 18.2, -0.04], ["Ta", 1.68, 1, 14, 2.75, 3.12, 19.3, 0.09], ["Ta", "bulk", null, 14, 2.86, 3.05, 18.0, 0.0]]}, "r²SCAN_other_forms": [{"repeat_in_coincidence_cells": 2, "boundary_energy_J_m2": 1.339, "excess_volume_A3_per_A2": 0.11}, {"repeat_in_coincidence_cells": 2, "boundary_energy_J_m2": 1.339, "excess_volume_A3_per_A2": 0.12}], "r²SCAN_structure": {"about": "The relaxed bicrystal, in Cartesian Å. One boundary lies at z = 12.69, and the other at about 0.", "cell": [[8.095, 0.0, 0.0], [1.349, 7.266, 0.0], [0.0, 0.0, 25.385]], "atoms": ["Ta 3.95 3.39 1.21", "Ta 2.64 6.02 1.29", "Ta 8.03 1.22 1.36", "Ta 6.77 3.69 1.68", "Ta 5.30 6.34 2.34", "Ta 2.45 1.52 2.59", "Ta 1.21 4.03 2.71", "Ta 8.02 6.49 2.90", "Ta 5.30 1.70 3.21", "Ta 3.90 4.24 3.77", "Ta 2.51 6.75 4.00", "Ta 7.91 2.02 4.19", "Ta 6.62 4.50 4.50", "Ta 5.25 7.01 4.93", "Ta 2.51 2.25 5.26", "Ta 1.18 4.74 5.51", "Ta 7.96 7.26 5.74", "Ta 5.26 2.48 6.04", "Ta 3.88 4.98 6.48", "Ta 1.16 0.21 6.78", "Ta 7.95 2.74 7.01", "Ta 6.61 5.23 7.28", "Ta 3.87 0.46 7.61", "Ta 2.50 2.98 8.02", "Ta 1.20 5.47 8.29", "Ta 6.61 0.71 8.51", "Ta 5.24 3.21 8.75", "Ta 3.82 5.73 9.27", "Ta 1.13 0.96 9.56", "Ta 7.96 3.48 9.77", "Ta 6.63 5.98 9.99", "Ta 3.81 1.13 10.23", "Ta 2.44 3.77 10.94", "Ta 9.25 6.30 11.14", "Ta 6.58 1.51 11.21", "Ta 5.24 4.03 11.33", "Ta 3.80 6.35 12.39", "Ta 1.17 1.55 12.57", "Ta 8.00 4.04 12.59", "Ta 3.94 1.85 12.64", "Ta 6.62 6.52 12.67", "Ta 5.49 3.88 13.90", "Ta 6.80 1.25 13.98", "Ta 1.41 6.05 14.05", "Ta 2.68 3.57 14.37", "Ta 4.14 0.92 15.03", "Ta 6.99 5.75 15.28", "Ta 8.23 3.23 15.40", "Ta 1.42 0.77 15.60", "Ta 4.14 5.56 15.91", "Ta 5.55 3.03 16.46", "Ta 6.93 0.52 16.69", "Ta 1.53 5.25 16.89", "Ta 2.83 2.77 17.19", "Ta 4.19 0.25 17.62", "Ta 6.93 5.02 17.96", "Ta 8.27 2.52 18.20", "Ta 1.48 0.01 18.44", "Ta 4.19 4.78 18.73", "Ta 5.57 2.29 19.17", "Ta 8.28 7.05 19.47", "Ta 1.50 4.53 19.70", "Ta 2.83 2.03 19.97", "Ta 5.57 6.80 20.30", "Ta 6.94 4.29 20.71", "Ta 8.24 1.79 20.98", "Ta 2.84 6.56 21.21", "Ta 4.21 4.05 21.44", "Ta 5.62 1.53 21.96", "Ta 8.31 6.31 22.25", "Ta 1.48 3.78 22.46", "Ta 2.82 1.29 22.68", "Ta 5.63 6.14 22.93", "Ta 7.01 3.50 23.63", "Ta 0.19 0.96 23.84", "Ta 2.87 5.76 23.90", "Ta 4.20 3.23 24.02", "Ta 5.64 0.92 25.08", "Ta 8.28 5.71 25.26", "Ta 1.44 3.23 25.28", "Ta 5.50 5.41 25.33", "Ta 2.82 0.75 25.36"]}, "run_times": ["search for the boundary's low forms, on the learned potential NEP89 (in LAMMPS) and the learned potential PET-MAD, 2 runs: 397 to 429 s each on 16 vCPUs (AMD EPYC).", "r²SCAN relaxation of the bulk, in our DFT code (1 atoms): 16 s on 16 vCPUs (AMD EPYC).", "r²SCAN relaxation of one form of the boundary, with single points of it and of the perfect crystal, in our DFT code, 3 runs (82 to 84 atoms): 830 to 930 s each on 16 vCPUs (AMD EPYC, Intel Xeon).", "r²SCAN relaxation of one form of the boundary, with single points of it and of the perfect crystal, in our DFT code (166 atoms): 857 s on 32 vCPUs (Intel Xeon).", "r²SCAN relaxation of one form of the boundary, with single points of it and of the perfect crystal, in our DFT code (166 atoms): 53 s on one H100.", "r²SCAN single points of the bicrystal and the perfect crystal, in our DFT code, 3 runs (82 to 166 atoms): 107 to 147 s each on one H100.", "search for the weakest cut, on the learned potential PET-MAD (82 atoms): 66 s on 16 vCPUs (AMD EPYC).", "r²SCAN relaxation and single point of the cleaved cell, in our DFT code, 3 runs (46 to 82 atoms): 71 to 166 s each on one H100.", "PBEsol relaxation of the bulk, in our DFT code (1 atoms): 15 s on 16 vCPUs (AMD EPYC).", "PBEsol single points of the bicrystal and the perfect crystal, in our DFT code (82 atoms): 47 s on one H100.", "PBEsol single point of the cleaved cell, in our DFT code (82 atoms): 29 s on one H100.", "RPBE relaxation of the bulk, in our DFT code (1 atoms): 19 s on 16 vCPUs (AMD EPYC).", "RPBE single points of the bicrystal and the perfect crystal, in our DFT code (82 atoms): 53 s on one H100.", "RPBE single point of the cleaved cell, in our DFT code (82 atoms): 36 s on one H100.", "search for the perfect crystal's weakest flat cut, on the learned potential PET-MAD (46 atoms): 30 s on 8 vCPUs (Intel Xeon)."]}